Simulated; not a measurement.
{"formula": "BaSiTeO6", "space_group": "P312", "property": "shifts of the vibrations at Γ with pressure", "method": {"name": "harmonic modes at Γ, from force constants by perturbation theory in r²SCAN, in cells with 2% less and more volume, with the shape and atoms relaxed", "program": "The DFT code, with our own scripts for the modes and their slopes", "known_error": "In our tests on 14 insulators without moments, half of 62 measured slopes, all under 10 cm⁻¹ per GPa, were met within 0.4, and nine in ten within 1.1."}, "notes": ["A Grüneisen parameter is −d ln ν/d ln V, and a slope is that times the frequency over the bulk modulus, both at zero pressure and 0 K.", "In our tests, two codes' Grüneisen parameters differed by up to 0.15 for lines above 170 cm⁻¹, and mostly by up to 0.4 for those from 90 to 150, and none under 90 was compared. For a line near 90 cm⁻¹ that pressure softens fast, they were −5.9 and −4.4.", "Polar modes are taken at their transverse frequencies.", "The values leave out spin–orbit coupling.", "The remaining notes are on the crystal's structure and ground state.", "The gap in r²SCAN is typically 20 to 30% too narrow, by our tests."], "values": {"highest_mode_slope_cm-1_per_GPa": 4.9, "highest_mode_gruneisen_parameter": 0.73, "least_gruneisen_parameter_of_modes_from_50_cm-1": 0.06, "modes": [{"frequency_cm-1": 95, "symmetry": "E", "allowed_in": "Raman and infrared", "gruneisen_parameter": 2.9, "slope_cm-1_per_GPa": 2.4, "kinetic_energy_and_motion": "Ba 64%, Te 18%"}, {"frequency_cm-1": 136, "symmetry": "A2", "allowed_in": "infrared", "gruneisen_parameter": 2.2, "slope_cm-1_per_GPa": 2.7, "kinetic_energy_and_motion": "Ba 60%, O 26%"}, {"frequency_cm-1": 233, "symmetry": "A2", "allowed_in": "infrared", "gruneisen_parameter": 0.12, "slope_cm-1_per_GPa": 0.3, "kinetic_energy_and_motion": "Te 40%, Si 29%, O 29%"}, {"frequency_cm-1": 246, "symmetry": "E", "allowed_in": "Raman and infrared", "gruneisen_parameter": 0.06, "slope_cm-1_per_GPa": 0.1, "kinetic_energy_and_motion": "O 99%"}, {"frequency_cm-1": 333, "symmetry": "A2", "allowed_in": "infrared", "gruneisen_parameter": 0.98, "slope_cm-1_per_GPa": 3.0, "kinetic_energy_and_motion": "O 77%, Si 19%"}, {"frequency_cm-1": 334, "symmetry": "A1", "allowed_in": "Raman", "gruneisen_parameter": 0.32, "slope_cm-1_per_GPa": 1.0, "kinetic_energy_and_motion": "O 100%"}, {"frequency_cm-1": 344, "symmetry": "E", "allowed_in": "Raman and infrared", "gruneisen_parameter": 0.43, "slope_cm-1_per_GPa": 1.3, "kinetic_energy_and_motion": "O 80%, Te 20%"}, {"frequency_cm-1": 452, "symmetry": "E", "allowed_in": "Raman and infrared", "gruneisen_parameter": 1.03, "slope_cm-1_per_GPa": 4.2, "kinetic_energy_and_motion": "O 85%"}, {"frequency_cm-1": 505, "symmetry": "E", "allowed_in": "Raman and infrared", "gruneisen_parameter": 0.69, "slope_cm-1_per_GPa": 3.2, "kinetic_energy_and_motion": "O 47%, Si 41%"}, {"frequency_cm-1": 559, "symmetry": "E", "allowed_in": "Raman and infrared", "gruneisen_parameter": 1.19, "slope_cm-1_per_GPa": 6.0, "kinetic_energy_and_motion": "O 61%, Si 38%; stretches Si–O"}, {"frequency_cm-1": 621, "symmetry": "E", "allowed_in": "Raman and infrared", "gruneisen_parameter": 0.74, "slope_cm-1_per_GPa": 4.2, "kinetic_energy_and_motion": "O 91%; stretches Te–O"}, {"frequency_cm-1": 638, "symmetry": "A2", "allowed_in": "infrared", "gruneisen_parameter": 1.05, "slope_cm-1_per_GPa": 6.1, "kinetic_energy_and_motion": "O 79%, Si 21%; stretches Si–O"}, {"frequency_cm-1": 692, "symmetry": "A1", "allowed_in": "Raman", "gruneisen_parameter": 0.76, "slope_cm-1_per_GPa": 4.8, "kinetic_energy_and_motion": "O 100%; stretches Si–O"}, {"frequency_cm-1": 716, "symmetry": "A2", "allowed_in": "infrared", "gruneisen_parameter": 0.56, "slope_cm-1_per_GPa": 3.7, "kinetic_energy_and_motion": "O 65%, Si 21%; stretches Te–O"}, {"frequency_cm-1": 743, "symmetry": "A1", "allowed_in": "Raman", "gruneisen_parameter": 0.68, "slope_cm-1_per_GPa": 4.6, "kinetic_energy_and_motion": "O 100%; stretches Te–O"}, {"frequency_cm-1": 747, "symmetry": "E", "allowed_in": "Raman and infrared", "gruneisen_parameter": 0.73, "slope_cm-1_per_GPa": 4.9, "kinetic_energy_and_motion": "O 97%; stretches Te–O"}], "bulk_modulus_GPa": 110, "percent_change_of_axes_for_1_percent_of_volume": {"a": 0.22, "c": 0.56}}, "structure": {"cell": {"a": 4.98, "c": 5.849}, "sites": [["Ba", "1a", 0, 0, 0], ["Si", "1d", "1/3", "2/3", 0.5], ["Te", "1f", "2/3", "1/3", 0.5], ["O", "6l", 0.0185, 0.3964, 0.6794]], "relaxed_in": "r²SCAN", "starting_structure": "a calculated one, made by putting other elements into a structure from the Materials Project or the Crystallography Open Database and relaxing it with the learned potential PET-OMat"}, "ground_state": {"method": "r²SCAN", "program": "dft", "energy_above_hull_meV_per_atom": 18, "magnetic_order": "none"}, "notes_on_the_results": {"notes": ["A separate calculation of its harmonic spectrum, by frozen waves, found no imaginary mode at its own wavevectors."]}, "run_times": {"this_property": ["r²SCAN relaxation in a fixed cell, 5 runs (9 atoms, 448 k-points): from 8 s (1 step) to 14 s (4 steps) on 16 vCPUs (AMD EPYC), summing to 51 s.", "r²SCAN DFPT Γ-point phonons with their ground state, 3 runs (9 atoms, 81 k-points): 7 to 20 s each on 16 vCPUs, summing to 46 s.", "Together these used 26 vCPU-minutes."]}}